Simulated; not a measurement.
{"conductor": "NiSi (MnP type)", "space_group": "Pnma", "boundary": "(013) twin boundary", "disorientation_deg": 58, "series": ["The resistance of grain boundaries in NiSi (MnP type): twins by 180° about the boundary's normal", "The resistance of the (013) twin boundary in MnP type conductors"], "method": "Landauer transmission at zero bias between two semi-infinite perfect crystals, from plane-wave PAW DFT in our DFT code, in r²SCAN, PBEsol and LAK (the meta-GGA of Lebeda, Aschebrock and Kümmel), all on one structure. The junction's potential comes from a slab of 240 atoms, with about 15 Å or more of each crystal, k-points that span 57 Å or more, Fermi–Dirac occupations at 300 K and no search for lower electronic states. Each crystal's potential comes from a bulk run of its own. The plane waves fade out smoothly around 480 eV in r²SCAN, 360 eV in PBEsol and 570 eV in LAK. The conductance per area, G, is averaged over the electrons' energies at 300 K, with the atoms at rest, and is summed over 461 inequivalent k-points in r²SCAN, which the program refined. With G₁ and G₂ the perfect crystals' ballistic conductances, the specific resistance is 1/G − (1/G₁ + 1/G₂)/2, a formula that takes the arriving electrons' directions to be randomised. 1 fΩ m² is 10⁻¹⁵ Ω m². In r²SCAN, PBEsol and LAK we left out the program's second self-consistent run, at 300 K and on refined k-points.", "structure_found_by": "The clean boundary is flat, ordered and at 0 K. 786 trials on interatomic potentials, ranked by the learned potential PET-MAD, proposed its forms, at the crystal's own composition. r²SCAN relaxed the best in a periodic bicrystal, whose boundaries are about 13 Å apart, and this is the lowest that ended soundly, or the simplest that ties with it. It was then set between two perfect crystals at r²SCAN's lattice, which were held at the offset of that bicrystal's grains, and r²SCAN relaxed the 20 Å between them again, in a slab with about 7 Å or more of each.", "tests": "On 15 ordered grain boundaries in 11 conductors, 25 Å of each crystal in the slab changed the resistance by at most 0.5%. Relaxing a region about 10 Å thicker around each of those boundaries changed its resistance by at most 2%. As a second code, SIESTA with TBtrans repeated 200 of our smaller ordered boundaries in PBEsol, on the same structures and by the same formula. Of those, 95 had a guest, and 183 were drawn at random. It gave no result on 2 more. Our DFT code's whole resistance differed from SIESTA's by a median 1.3%, and by at most 20%.", "lab_check": "We found no usable measurement of the resistance of a boundary or fault in such a compound. On elemental metals' clean boundaries this method missed its lab check, as in earlier studies, since real polycrystals resisted up to several times as much.", "results": {"r²SCAN": {"specific_resistance_fOhm_m2": 1.24, "conductance_per_fOhm_m2": 0.3181, "perfect_crystal's_ballistic_conductance_per_fOhm_m2": 0.526, "percent_of_channels_reflected": 39.5, "program's_estimate_of_the_k_sum's_error_in_the_conductance_percent": 0.7}, "PBEsol": {"specific_resistance_fOhm_m2": 1.2, "conductance_per_fOhm_m2": 0.3239, "perfect_crystal's_ballistic_conductance_per_fOhm_m2": 0.53, "percent_of_channels_reflected": 38.9, "program's_estimate_of_the_k_sum's_error_in_the_conductance_percent": 0.7}, "LAK": {"specific_resistance_fOhm_m2": 1.27, "conductance_per_fOhm_m2": 0.3148, "perfect_crystal's_ballistic_conductance_per_fOhm_m2": 0.525, "percent_of_channels_reflected": 40.0, "program's_estimate_of_the_k_sum's_error_in_the_conductance_percent": 0.7}}, "range_across_methods_as_percent_of_their_mean": 5.5, "resistivity_that_one_such_boundary_across_a_line_every_10_nm_would_add_uOhm_cm": {"r²SCAN": 12.4, "PBEsol": 12.0, "LAK": 12.7}, "copper_calculated_likewise": {"boundary": "Σ5 (210)[001] symmetric tilt boundary", "specific_resistance_fOhm_m2": {"r²SCAN": 0.142, "PBEsol": 0.14, "LAK": 0.146}, "this_boundary's_over_that": {"r²SCAN": 8.7, "PBEsol": 8.6, "LAK": 8.7}}, "the_boundary": {"about": "In r²SCAN, for the clean boundary in the periodic bicrystal. A bond joins unlike atoms within 2.94 Å. An atom is disturbed if its neighbours lie, as a root mean square, over a tenth of the shortest bond from their places in either grain.", "lattice_constants_A": [5.111, 3.345, 5.569], "energy_J_m2": 0.45, "excess_volume_A3_per_A2": 0.26, "repeat's_area_A2": 58.7, "the_boundary's_plane_is": "no mirror or glide plane", "disturbed_atoms_per_nm2": 34.1, "net_bonds_missing_per_nm2": 0.0, "shortest_distances_A": {"bicrystal": {"Ni–Ni": 2.57, "Ni–Si": 2.19, "Si–Si": 2.6}, "bulk": {"Ni–Ni": 2.64, "Ni–Si": 2.26, "Si–Si": 2.65}}}, "its_electrons": {"method": "r²SCAN", "percent_reflected_at_0.15_eV_below_the_Fermi_level_at_it_and_0.15_eV_above": [38, 39, 39], "least_and_most_Bader_charge_e": {"between_the_crystals": {"Ni": [-0.88, -0.25], "Si": [0.46, 0.56]}, "in_the_lower_crystal": {"Ni": -0.53, "Si": 0.53}}}, "structure": {"repeat_in_the_plane_A": [[5.111, 0.0, 0.0], [0.0, 11.4758, 0.0]], "lower_crystal": {"fills_the_heights_below_A": 2.848, "vectors_A": [[5.111, 0.0, 0.0], [0.0, 11.4758, 0.0], [0.0, 2.9244, 1.6231]], "atoms_A": [["Ni", 0.039, 3.028, 6.608], ["Ni", 2.516, 5.841, 4.985], ["Ni", 5.072, 5.511, 5.58], ["Ni", 2.595, 2.698, 7.203], ["Si", 0.914, 4.664, 3.659], ["Si", 1.642, 4.775, 6.906], ["Si", 4.197, 3.875, 8.528], ["Si", 3.469, 3.764, 5.282]]}, "atoms_between_A": [["Ni", 0.039, 8.66, 3.367], ["Ni", 2.516, 2.922, 3.367], ["Si", 4.192, 6.581, 3.662], ["Si", 3.475, 0.844, 3.662], ["Si", 1.639, 10.411, 3.665], ["Si", 0.917, 4.673, 3.665], ["Ni", 2.596, 8.333, 3.95], ["Ni", 5.071, 2.595, 3.95], ["Ni", 0.038, 0.111, 5.006], ["Ni", 2.518, 5.849, 5.006], ["Si", 4.199, 9.512, 5.281], ["Si", 3.467, 3.774, 5.281], ["Si", 1.639, 1.855, 5.28], ["Si", 0.916, 7.593, 5.28], ["Ni", 2.594, 11.255, 5.59], ["Ni", 5.072, 5.517, 5.59], ["Ni", 0.039, 3.036, 6.589], ["Ni", 2.517, 8.773, 6.589], ["Si", 0.923, 10.524, 6.938], ["Si", 1.632, 4.786, 6.938], ["Si", 4.194, 0.952, 6.939], ["Si", 3.472, 6.69, 6.939], ["Ni", 2.598, 2.709, 7.195], ["Ni", 5.068, 8.447, 7.195], ["Ni", 2.523, 0.215, 8.289], ["Ni", 0.033, 5.953, 8.289], ["Si", 0.929, 1.961, 8.499], ["Si", 1.627, 7.699, 8.499], ["Si", 3.487, 9.618, 8.518], ["Si", 4.18, 3.88, 8.518], ["Ni", 5.08, 11.361, 8.865], ["Ni", 2.587, 5.623, 8.865], ["Ni", 0.045, 8.91, 9.905], ["Ni", 2.511, 3.172, 9.905], ["Si", 4.218, 6.807, 10.237], ["Si", 3.448, 1.069, 10.237], ["Si", 1.663, 10.628, 10.255], ["Si", 0.893, 4.891, 10.255], ["Ni", 2.621, 8.517, 10.351], ["Ni", 5.045, 2.779, 10.351], ["Ni", 0.014, 0.247, 11.558], ["Ni", 2.541, 5.985, 11.558], ["Si", 1.102, 7.838, 11.807], ["Si", 1.453, 2.1, 11.807], ["Si", 3.98, 9.685, 11.843], ["Si", 3.687, 3.947, 11.843], ["Ni", 2.586, 0.094, 12.223], ["Ni", 5.08, 5.832, 12.223], ["Ni", 2.612, 2.827, 13.519], ["Ni", 5.054, 8.565, 13.519], ["Si", 3.415, 6.929, 13.532], ["Si", 4.251, 1.191, 13.532], ["Si", 0.858, 10.715, 13.539], ["Si", 1.698, 4.977, 13.539], ["Ni", 0.011, 3.372, 13.664], ["Ni", 2.545, 9.11, 13.664], ["Ni", 5.075, 5.797, 14.884], ["Ni", 2.591, 0.059, 14.884], ["Si", 4.108, 9.717, 15.259], ["Si", 3.559, 3.979, 15.259], ["Si", 1.539, 2.09, 15.293], ["Si", 1.016, 7.828, 15.293], ["Ni", 2.527, 6.032, 15.507], ["Ni", 0.029, 0.294, 15.507], ["Ni", 5.052, 2.82, 16.645], ["Ni", 2.614, 8.558, 16.645], ["Si", 0.91, 4.907, 16.83], ["Si", 1.645, 10.645, 16.83], ["Si", 4.198, 6.808, 16.838], ["Si", 3.469, 1.07, 16.838], ["Ni", 2.511, 3.153, 17.202], ["Ni", 0.044, 8.891, 17.202], ["Ni", 5.078, 11.364, 18.207], ["Ni", 2.589, 5.626, 18.207], ["Si", 3.475, 9.635, 18.528], ["Si", 4.191, 3.897, 18.528], ["Si", 0.912, 1.973, 18.536], ["Si", 1.643, 7.711, 18.536], ["Ni", 0.034, 5.974, 18.778], ["Ni", 2.521, 0.236, 18.778], ["Ni", 5.072, 8.451, 19.855], ["Ni", 2.595, 2.713, 19.855], ["Si", 0.922, 10.53, 20.129], ["Si", 3.471, 6.701, 20.128], ["Si", 1.634, 4.792, 20.129], ["Si", 4.196, 0.963, 20.128], ["Ni", 2.517, 8.785, 20.446], ["Ni", 0.039, 3.047, 20.446], ["Ni", 5.072, 5.531, 21.463], ["Ni", 2.595, 11.269, 21.463], ["Si", 0.919, 7.604, 21.77], ["Si", 3.47, 3.776, 21.77], ["Si", 1.637, 1.866, 21.77], ["Si", 4.196, 9.514, 21.77], ["Ni", 2.519, 5.852, 22.055], ["Ni", 0.037, 0.114, 22.055]], "upper_crystal": {"fills_the_heights_above_A": 22.58, "vectors_A": [[-5.111, 0.0, 0.0], [0.0, -11.4758, 0.0], [0.0, -2.9244, 1.6231]], "atoms_A": [["Ni", 5.072, 8.448, 19.848], ["Ni", 2.595, 5.634, 18.225], ["Ni", 0.039, 5.965, 18.82], ["Ni", 2.516, 8.778, 20.443], ["Si", 4.197, 6.811, 16.9], ["Si", 3.469, 6.7, 20.146], ["Si", 0.914, 7.601, 21.769], ["Si", 1.642, 7.712, 18.522]]}}, "run_times": ["r²SCAN relaxation between two leads, in our DFT code (160 atoms): 439 s on 32 vCPUs (Intel Xeon).", "r²SCAN transmission in our DFT code (240 atoms): 3,221 s on 32 vCPUs (AMD EPYC).", "PBEsol transmission in our DFT code (240 atoms): 4,362 s on 32 vCPUs (AMD EPYC).", "LAK transmission in our DFT code, in which at least one calculation stopped for want of memory (240 atoms): 1,820 s on 32 vCPUs (Intel Xeon).", "LAK transmission in our DFT code (240 atoms): 4,802 s on 32 vCPUs (Intel Xeon)."]}